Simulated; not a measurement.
{"formula": "Li3PO4", "space_group": "Pmn2_1", "property": "point defect", "of": {"defect": "Na on Li's site", "site": ["Li", "2a", 0, 0.1581, 0]}, "method": {"name": "r²SCAN supercell at one k-point, searched from several starting structures in PBEsol, corrected for its size, and set against HSE06's band edges", "program": "VASP 6.6.1, with our DFT code for the band edges and the permittivity, and pydefect 0.10.1 for the correction"}, "notes": ["O₂ is taken as no richer than at 1000 K and 1 bar, and all else is at 0 K.", "An electron that might trap itself beside it wasn't sought. Only the nearest neighbours are listed, so longer bonds may be left out. HSE06 often makes so wide a gap too narrow, by a few tenths of an eV or, in the widest, by over 2 eV, so levels may lie further from one edge or both than is given, and one just inside the true gap may be missed. The edges' error also passes into the formation energies of charged states, and of those with a shallow or localised carrier.", "The remaining notes are on the crystal's structure and ground state.", "The gap in r²SCAN is typically 20 to 30% too narrow, by our tests."], "caution": "Some of these results are doubtful; see the notes after them.", "values": {"host_band_gap_eV": 8.01, "stable_charges": [0], "transition_levels": [], "formation_energy_with_fermi_level_at_valence_band_top_eV": {"0": 0.27}, "formation_energy_with_fermi_level_in_mid_gap_eV": 0.27, "growth_for_these_energies": {"favours_the_defect": "most", "chemical_potentials_from_elements_at_0_K_eV": {"Na": -2.92, "Li": -3.42}, "in_equilibrium_with": ["solid NaLi₂PO₄ from the Materials Project"]}}, "structure": {"cell": {"a": 6.086, "b": 5.213, "c": 4.83}, "sites": [["Li", "2a", 0, 0.1581, 0], ["Li", "4b", 0.2473, 0.3272, 0.5009], ["P", "2a", 0, 0.8254, 0.509], ["O", "2a", 0, 0.1065, 0.4072], ["O", "2a", 0, 0.8198, 0.8285], ["O", "4b", 0.2082, 0.6865, 0.4026]], "relaxed_in": "r²SCAN", "starting_structure": "a measured one from the Crystallography Open Database"}, "ground_state": {"method": "r²SCAN", "program": "our DFT code", "energy_above_hull_meV_per_atom": 0, "magnetic_order": "none"}, "notes_on_the_results": {"notes": ["Charges from +2 to −2 were calculated, in a supercell of 128 atoms whose images lie 11.4 Å apart. There, at one mean-value k-point, away from Γ, VASP relaxed 16 defect structures with PBEsol, and then, with r²SCAN, the best at each charge that the defect held. A relaxation stops, often at its first step in the second functional, once it is predicted to gain under 4 meV more in the first or 8 meV in the second, and that gain is counted. One that runs out of steps may have up to 50 meV left. The size correction (after Kumagai and Oba) uses a static permittivity of 5.0 to 5.7 by axis. Of two sites it is on the one that is lowest at a charge of 0, by 0.27 eV in PBEsol. Its other charges were started only there, and on another site its levels may differ.", "Aligned by the mean electrostatic potential, HSE06's valence-band top lies 0.87 eV below r²SCAN's, and its conduction-band bottom 0.32 eV above r²SCAN's, whose gap is 6.82 eV with the supercell's settings. Unless it is said below, a deep level stays put while those edges move, so its depth changes by that edge's shift.", "At a charge of 0, it has 4 O at 2.17 to 2.20 Å, where Li had 4 O at 1.95 to 2.01 Å. At a charge of +1 the defect has the localised hole. It is shared by two O, which close from 2.49 to 2.26 Å and hold 49% and 41% of its orbital.", "The following capture's numbers are only for information, and aren't settled, since the energy of one of its two charges isn't. At a charge of +1 the defect can capture an electron from the conduction-band bottom, which frees 7.00 eV. The atoms then move, by 1.7 amu^½ Å in mass-weighted distance, and give 1.47 eV to phonons, so the emission peaks at 5.53 eV. Of that relaxation, 0.41 eV is the correction for the cell's size, mostly for the ions' polarisation beyond it. The motion and its forces are only those within the cell. By the forces that set off that motion, the phonons' mean energy is 84 meV, and so the Huang–Rhys factor is 17. That makes the band 0.83 eV wide at half its height in the cold, and 0.86 eV at 300 K. The two states' parabolas cross 5.2 eV up, which is the classical barrier to capture without light. Any error in HSE06's gap passes into these energies.", "A hole traps itself beside it by 1.01 eV, and in the perfect crystal by 0.95 eV, so the defect hardly binds it, and the energy and levels at a charge of +1 aren't counted.", "These numbers aren't settled, and are only for information. With the Fermi level at the valence-band top, the formation energy came out at −0.75 eV at a charge of +1. A localised carrier's energy is from an orbital of the distorted cell without it, and moves with its band edge from r²SCAN to HSE06. Counted from the valence-band top, the runs put the level (+1/0) at 1.01 eV."], "on_the_method": {"known_error": "This sort of defect wasn't checked systematically, but donors' levels deeper than 0.1 eV were 0.4 eV from measured ones on average, and anion vacancies' 0.6 eV; formation energies were 0.5 eV off for Schottky and Frenkel pairs, nearly all in halides, and a like calculation of neutral oxygen vacancies was 0.8 eV off."}}, "run_times": {"this_property": ["Our DFT code, r²SCAN single point (16 atoms, 72 k-points): 5 s on 4 vCPUs (AMD EPYC 9R45).", "Our DFT code, HSE06 single point with band energies (16 atoms, 36 k-points, bands at 4 k-points): 35 s on 16 vCPUs (AMD EPYC).", "Our DFT code, r²SCAN single point with band energies (16 atoms, 108 k-points, bands at 4 k-points): 9 s on 4 vCPUs (AMD EPYC).", "Our DFT code, r²SCAN DFPT Γ-point phonons, permittivity and Born charges with their ground state (16 atoms, 72 k-points, further k-points of its own for the field's response): 23 s on 16 vCPUs (AMD EPYC).", "pydefect, finite-size charge corrections, 17 runs: 1 to 4 s each on 4 vCPUs, summing to 40 s.", "Its runs, timed or not, include those on the perfect crystal, and any on an element, but not those behind its hull of competing phases."]}}